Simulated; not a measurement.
{"formula": "CaMgSe2", "space_group": "R-3m", "property": "point defect", "of": {"defect": "La on Ca's site"}, "method": {"name": "DD-RSH-CAM supercell at one k-point, with the atoms held where r²SCAN left them after a search in PBEsol, and corrected for its size", "program": "VASP 6.6.1, with our DFT code for the band gap and the permittivities, and pydefect 0.10.1 for the correction", "known_error": "Seventeen donors' levels were 0.19 eV from measured ones on average, but the six deeper than 0.1 eV were 0.4 off and the worst 1.7."}, "notes": ["Charges from +1 to −3 were calculated, in a supercell of 48 atoms whose images lie 10.7 Å apart. There, at one mean-value k-point, away from Γ, VASP relaxed 18 defect structures with PBEsol, and then, with r²SCAN, the best at each charge that the defect held. A relaxation stops, often at its first step in the second functional, once it is predicted to gain under 4 meV more in the first or 8 meV in the second, and that gain is counted. One that runs out of steps may have up to 50 meV left. The size correction (after Kumagai and Oba) uses a static permittivity of 13.6 to 13.7 by axis.", "VASP then ran DD-RSH-CAM on six of the defect's structures and on the perfect cell, with the atoms held. Those are the states that were stable in r²SCAN or might become so, with any other spin that lay lowest in PBEsol but that neither of the two could hold, and the hybrid hasn't tested any other charge. The valence-band top is the perfect cell's highest level, moved by r²SCAN's step from its k-point to the true top, and the gap of 3.9 eV is DD-RSH-CAM's by our DFT code. DD-RSH-CAM's share of exact exchange falls from 100% at short range to 18% at long range, which is the inverse of the crystal's electronic permittivity, and is half way between at 0.4 Å.", "Where La has a partly filled d or f shell, its levels are less sure, since its structures and spins come from semilocal functionals, and a hybrid too can misplace such a shell.", "Each charge's spin was chosen at a k-point that splits degenerate levels, and in PBEsol unless another came close there, so a higher one may be the true one. Only the nearest neighbours are listed, so longer bonds may be left out.", "The remaining notes are on the crystal's structure and ground state.", "The gap in r²SCAN is typically 20 to 30% too narrow, by our tests."], "caution": "Some of these results are doubtful; see the notes after them.", "values": {"host_band_gap_eV": 3.93, "stable_charges": null, "transition_levels": [{"charges": "+1/0", "above_valence_band_eV": null, "below_conduction_band_eV": null}, {"charges": "0/-1", "above_valence_band_eV": null, "below_conduction_band_eV": null}]}, "structure": {"cell": {"a": 4.034, "c": 19.771}, "sites": [["Ca", "3a", 0, 0, 0], ["Mg", "3b", 0, 0, 0.5], ["Se", "6c", 0, 0, 0.2433]], "relaxed_in": "r²SCAN", "starting_structure": "a calculated one from the Alexandria database"}, "ground_state": {"method": "r²SCAN", "program": "our DFT code", "energy_above_hull_meV_per_atom": 27, "magnetic_order": "none"}, "notes_on_the_results": {"notes": ["The study in r²SCAN has these doubts. At a charge of 0 the electron settles on La, whose empty 4f levels r²SCAN puts too low, so that charge's energy and levels aren't settled. The hybrid ran only on its structures, so a level beside a charge of 0 isn't settled here either.", "As the Fermi level rises through the gap, the defect's charge seems to go from +1 to 0, then −1. (+1/0) isn't settled, and came out 3.39 eV above the valence-band top and 0.54 eV below the conduction-band bottom. (0/−1) isn't settled, and came out 3.72 eV above the valence-band top and 0.21 eV below the conduction-band bottom.", "Counting from the valence-band top, the study from r²SCAN's energies, in HSE06's gap of 3.4 eV, has (+1/0) at 2.93 eV. That puts (+1/0) 0.43 eV below HSE06's conduction-band bottom. That study's energy at a charge of 0 isn't plain r²SCAN's, whose self-interaction tends to spread a carrier. The trapped electron's energy is taken from its orbital, as calculated in the same structure without that carrier. Not all of that study's levels are settled.", "At a charge of +1, it has 6 Se at 2.96 Å, where Ca had 6 Se at 2.93 Å. At a charge of 0, with one unpaired electron and 75% of the atoms' spin on one La, it has 6 Se at 2.99 to 3.02 Å, where Ca had 6 Se at 2.93 Å. At a charge of −1, with two unpaired electrons and 70% of the atoms' spin on one La, it has 6 Se at 3.04 Å, where Ca had 6 Se at 2.93 Å.", "With self-interaction taken out, the study in r²SCAN traps an electron 0.43 eV from the conduction-band bottom, at a charge of 0. Methods can differ by half an eV or more on such a carrier, even on one structure.", "No starting structure put a second electron into the first one's distortion, so a state with two may lie lower than any here, which would deepen its level or add one."]}, "run_times": {"this_property": ["Our DFT code, r²SCAN DFPT permittivity and Born charges with their ground state (4 atoms, 108 k-points, further k-points of its own for the field's response): 21 s on 4 vCPUs (AMD EPYC).", "Our DFT code, RPA@r²SCAN dielectric matrix at one q-point with its ground state (4 atoms, 4 k-points, 834 empty bands, 150 eV screening cutoff): 13 s on 4 vCPUs (Intel Xeon).", "Our DFT code, DD-RSH-CAM single point (4 atoms, 108 k-points): 17 s on 16 vCPUs (Intel Xeon).", "Our DFT code, r²SCAN single point (4 atoms, 108 k-points): 3 s on 4 vCPUs (Intel Xeon).", "Our DFT code, HSE06 single point (4 atoms, 108 k-points): 6 s on 16 vCPUs (Intel Xeon).", "Our DFT code, r²SCAN single point with band energies (4 atoms, 196 k-points, bands at 4 k-points): 4 s on 4 vCPUs (Intel Xeon).", "Our DFT code, r²SCAN DFPT Γ-point phonons, permittivity and Born charges with their ground state (4 atoms, 108 k-points, further k-points of its own for the field's response): 26 s on 4 vCPUs (AMD EPYC).", "pydefect, finite-size charge corrections, 31 runs: 2 to 3 s each on 4 vCPUs (AMD EPYC), summing to 80 s.", "Its runs, timed or not, include those on the perfect crystal, and the semilocal search for the defect's structures."]}}